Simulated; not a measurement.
{"property": "XPS core-level shifts at a defect", "host": "silicon", "formula": "Si", "space_group": "Fd-3m", "defect": "an interstitial C", "symbol": "C_i(0)", "charge": 0, "series": ["Core-level shifts of C in silicon"], "method": "Every value is calculated by DFT, and not measured, in the plane-wave PAW program VASP 6.6.1. The cell has 216 sites, on a lattice from r²SCAN in our DFT code, with one mean-value k-point, a cutoff of 410 eV and the PAW files C and Si_GW. The start is the lowest state of this charge in an earlier search of many sites, shapes and spins, in r²SCAN and HSE06. Its relaxation is in the meta-GGA r²SCAN, as a closed shell. That state's bonds, charges and core levels are used to choose at most three atoms, within 5.5 Å of the defect. On that structure, r²SCAN, the screened hybrid HSE06 and the GGA PBEsol give each one's binding energy as the difference of two total energies (ΔSCF), without and with a whole core hole. Its electron leaves the cell, the valence electrons relax, and the atoms and the other core electrons are held. The hole has no spin, and there is no spin–orbit coupling. Such an energy holds a constant of the PAW file, so only its shift is given, from a reference in the same supercell. Our own code aligns each cell with the perfect one by its far atoms' core levels, and takes out the potential of a charged defect's images, as Kumagai and Oba's point charges (Phys. Rev. B 89, 195205) in the crystal's calculated static permittivity. The warm-ups start from neutral atoms' density, which in a charged cell draws a harmless warning from VASP's mixer (BRMIX).", "definitions": "A positive shift is to a higher binding energy. It's that between two peaks of one sample, with one Fermi level, in the limit of few defects. A defect that moves the Fermi level also moves all the peaks together, which isn't counted. A charged defect's own potential is counted, with no screening by free carriers or by a nearby defect of the other sign. The initial-state part is from the Kohn–Sham core level in the ground state, and the screening part is the rest, which is negative where the electrons screen the hole better than at the reference. The final state is the one that an SCF with a closed shell reached, and there are no satellites, widths or intensities. Few atoms lie beside a dilute defect, so a shift doesn't show that its peak could be seen. A small v is a vacancy.", "lab_check": "This method missed its lab check, whose mark was a mean miss of 25%. On 36 shifts of a host's atom with one or two known bonds changed, r²SCAN's mean miss was 0.63 eV, or 56% of the measured shifts' mean size (59% in HSE06 and 52% in PBEsol). Of the 34 that were measured at 0.3 eV or more, it gave 33 the right sign and 1 almost no shift, but it gave the smaller shift of Si–H in silicon the wrong sign. All are lines of O, C, Si, Ge or As, so no metal's line was checked, and none was measured at a lone defect in a bulk crystal. They are of the same bond at a surface, at an interface or in a film, where its strain, screening and charge differ. Our shift was too large in 13 of the 14 where our defect was charged (mostly O–H), and too small in 15 of the 22 where it was neutral. On 6 shifts between two forms of a guest, mostly in heavily doped or implanted samples, r²SCAN's mean miss was 2.55 eV (89%), with every sign right. Most of that miss is from two shifts in SiO₂ between forms of opposite charge, which it made about 2.5 times too large.", "known_error": "In our tests in r²SCAN, a cell about twice as large moved 35 shifts at 16 charged defects by a mean 0.02 eV (1.5% of their mean size) and at most 0.08, and 12 shifts at 6 neutral ones by a mean 0.04 eV (6%) and at most 0.15, at a deep defect in silicon. A cutoff of 600 eV with harder PAW files for the light elements moved 20 shifts by a mean 0.01 eV (0.7%). Like atoms' core levels in the perfect cells differ by up to 0.04 eV, and mostly by under 0.01, so a shift of under 0.1 eV means little. Searching 61 defects again, with three times the random moves, found a lower state at 7 of their 183 stable charges (4%).", "notes": ["With one k-point, atoms that should be alike beside a deep defect in silicon can differ in their places and shifts, and the most shifted of them is the one given. ", "In our tests on a few gas molecules, the frozen core of this PAW file for Si made Si 2p shifts about 10% larger than all-electron ΔSCF's in PySCF with bonds to F or Cl, and about 20% with bonds to O.", "In the lab check, r²SCAN gave this defect's C with 3 Si at 1.73 to 1.81 Å a 1s shift of -2.44 eV from C_Si(0)'s line."], "lines": [{"line": "C 1s", "atom": "C1", "which": "the defect's own C", "neighbours_in_r²SCAN": "3 Si at 1.73 to 1.81 Å", "against": "the line of C_Si(0) in the same crystal", "shift_eV": {"r²SCAN": -2.44, "HSE06": -2.55, "PBEsol": -2.27}, "agreement_between_methods": "The three methods agree on the sign. They span 0.28 eV, or 12% of their mean size.", "parts_in_r²SCAN_eV": {"initial_state": -2.44, "screening": 0.0}, "alignment_and_images_included_in_r²SCAN_eV": 0.05, "reference_sites_in_r²SCAN": [{"neighbours": "4 Si at 2.01 to 2.02 Å"}]}, {"line": "Si 2p", "atom": "Si2", "which": "the Si whose bonds the defect changes most, or one of several such, which is on or near a site of its own, 1.7 Å from the nearest part of the defect", "neighbours_in_r²SCAN": "1 C at 1.73 Å and 2 Si at 2.29 Å", "against": "the line of Si in the perfect crystal", "no_value": {"r²SCAN": "With the core hole, the far atoms feel about half of the usual charge or less, by a rough test of ours. So unless a filled defect level is only polarised, the valence band may have given the defect much of an electron, leaving a hole spread over the cell, whose energy this cell can't give."}}, {"line": "Si 2p", "atom": "Si7", "which": "of the Si at and around the defect, the one with the largest negative initial-state shift, which is on or near a site of its own, 3.3 Å from the nearest part of the defect", "neighbours_in_r²SCAN": "4 Si at 2.33 to 2.36 Å", "against": "the line of Si in the perfect crystal", "shift_eV": {"r²SCAN": -0.24, "HSE06": -0.25, "PBEsol": -0.21}, "agreement_between_methods": "The three methods agree on the sign. They span 0.04 eV, or 17% of their mean size.", "parts_in_r²SCAN_eV": {"initial_state": -0.21, "screening": -0.03}, "alignment_and_images_included_in_r²SCAN_eV": 0.02, "reference_sites_in_r²SCAN": [{"neighbours": "4 Si at 2.36 Å"}]}], "structure_in_r²SCAN": {"shape": "One C lies between the sites, with 3 Si at 1.73 to 1.81 Å.", "largest_force_eV_per_Å": 0.02, "triplet_above_the_closed_shell_at_this_structure_and_k_point_eV": 0.35, "nearest_and_most_shifted_atoms": {"columns": "atom, x, y and z (Å from the defect's middle), and initial-state shift (eV; C 1s and Si 2p) from its own site in the perfect crystal, or for one of the defect's own atoms from its reference", "rows": ["C1 0.000 0.000 0.000 -2.44", "Si2 -0.013 -0.009 1.734 +0.49", "Si3 -1.227 1.224 -0.518 +0.13", "Si4 1.226 -1.226 -0.517 +0.13", "Si5 -0.018 -2.776 -1.726 -0.21", "Si6 0.012 2.776 -1.728 -0.21", "Si7 2.775 0.014 -1.729 -0.21", "Si8 -2.779 -0.018 -1.727 -0.21", "Si9 1.462 1.462 2.694 -0.03", "Si10 -1.479 -1.474 2.697 -0.04", "Si11 1.380 1.381 -3.048 -0.09", "Si12 -1.389 -1.388 -3.048 -0.10", "Si13 -2.571 2.565 1.047 +0.20", "Si14 2.566 -2.572 1.046 +0.19", "Si15 2.693 2.693 1.085 +0.13", "Si16 -2.705 -2.703 1.087 +0.13"]}, "references": {"C_Si(0)": "One C lies on a 4-fold site of Si, with 4 Si at 2.01 to 2.02 Å."}, "primitive_cell_Å": ["0.0000 2.7221 -2.7221", "-2.7221 -2.7221 0.0000", "0.0000 2.7221 2.7221"], "supercell_matrix": [[-3, -6, -3], [-3, 0, 3], [-3, 0, -3]], "nearest_image_Å": 16.3}, "run_times": ["r²SCAN relaxation in VASP, with core levels, a triplet's single point and Bader charges, 2 runs (216 to 217 atoms): 1,351 to 1,531 s each on 16 vCPUs (AMD EPYC).", "r²SCAN relaxation of the perfect cell in VASP, with core levels and Bader charges (216 atoms): 645 s on 16 vCPUs (AMD EPYC).", "r²SCAN single point in VASP, and its Bader charges in critic2 (216 atoms): 600 s on 16 vCPUs (AMD EPYC).", "r²SCAN single points without a core hole and with each, in VASP, from a semilocal warm-up, 3 runs (216 to 217 atoms): 972 to 1,834 s each on 16 vCPUs (AMD EPYC).", "HSE06 single point without a core hole, in VASP, from a semilocal warm-up, 3 runs (216 to 217 atoms): 1,360 to 1,619 s each on 16 vCPUs (AMD EPYC).", "HSE06 single point with a core hole, in VASP, from a semilocal warm-up, 4 runs (216 to 217 atoms): 1,426 to 2,372 s each on 16 vCPUs (AMD EPYC).", "PBEsol single points without a core hole and with each, in VASP, from a semilocal warm-up, 3 runs (216 to 217 atoms): 415 to 1,491 s each on 16 vCPUs (AMD EPYC).", "PBEsol single point without a core hole, in VASP, from a semilocal warm-up (216 atoms): 205 s on 16 vCPUs (AMD EPYC)."]}